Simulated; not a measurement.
{"formula": "MnRh3", "space_group": "Cmmm", "property": "magnetic ground state among collinear orders", "method": {"name": "r²SCAN", "program": "dft", "known_error": "On metals of V to Ni other than oxides and halides in our tests, it told rightly whether a magnet has a net moment or is an antiferromagnet in 82 of 96, made strong magnets' net moments 14% too large on average, and gave moments to 13 of 22 that have no magnetic order. Its competing phases and elements may have used any of our builds. Put on one zero, their energies agreed within 0.13 meV per atom in nine of ten, but about one magnetic run in fifty ended in another state."}, "notes": ["The moments are spins alone, and a site's is that within a sphere whose radius is about 0.4 of its atom's shortest bond.", "A label such as Rh1 counts that element's sites, in the structure's order.", "Plain r²SCAN's moments in the antiferromagnetic metals that we tested were about right where the measured ones are large, but 1 to 2 μB too high where those are about 2 μB or less. Plain r²SCAN also gives moments, small or large, to many metals that have no magnetic order."], "caution": "Some of these results are doubtful; see the notes after them.", "structure": {"cell": {"a": 5.386, "b": 7.529, "c": 2.712}, "sites": [["Mn", "2a", 0, 0, 0], ["Rh", "2b", 0.5, 0, 0], ["Rh", "4f", 0.25, 0.25, 0.5]], "relaxed_in": "r²SCAN", "starting_structure": "a calculated one from the Alexandria database"}, "values": {"magnetic_order": "antiferromagnetic", "kind_of_order_is_decided_in_this_method": true, "net_moment_μB_per_formula_unit": 0.0, "site_moments_μB": {"Mn": [3.79, -3.79], "Rh1": [0.07, -0.07]}, "list_of_orders": [{"order": "the ground state's order (spins opposed in half of the Mn–Mn pairs at 2.74 Å, all at 4.61 Å and none at 7.45 Å)", "energy_meV_per_magnetic_atom": -196}, {"order": "spins opposed in half of the Mn–Mn pairs at 2.74 Å, half at 4.61 Å and none at 7.45 Å", "energy_meV_per_magnetic_atom": -187}, {"order": "spins opposed in half of the Mn–Mn pairs at 2.74 Å, 3/4 at 4.61 Å and half at 7.45 Å", "energy_meV_per_magnetic_atom": -184}, {"order": "spins opposed in all of the Mn–Mn pairs at 2.74 Å, half at 4.61 Å and none at 7.45 Å", "energy_meV_per_magnetic_atom": -179}, {"order": "parallel spins", "energy_meV_per_magnetic_atom": 0}]}, "ground_state": {"method": "r²SCAN", "program": "dft", "energy_above_hull_meV_per_atom": 2}, "notes_on_the_results": {"notes": ["By their coarse meshes of k-points, the list's energies can be several meV off.", "Spins are opposed in half of the Mn–Mn pairs at 2.71 Å.", "This is the lowest state found from 12 collinear starts. The list's distances and energies, per Mn, are from rougher runs with fewer k-points, on the structure relaxed from parallel spins. With the two compared states relaxed and with the full k-points, this state lies 205 meV per Mn below parallel spins. The list leaves out further states, from −177 up.", "By our own fit to the orders' energies, the couplings compete. So a non-collinear order, which this search leaves out, may be lower.", "In its magnetic order, a distortion shifts atoms by up to 0.03 Å, which is averaged out in the structure that is given."]}}